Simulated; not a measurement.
{"property": "migration barrier of a dopant or an impurity", "host": "In2O3", "host_structure": "bixbyite", "guest": "Au", "defect": "interstitial Au", "charge": 3, "unpaired_electrons": 0, "choice_of_charge": "A rough first look in r²SCAN tried the charges +3, +1 and −1. This one was taken as the lowest of those over part of the gap. It needn't be the stable one at a given Fermi level.", "definition": "The highest point of the lowest path that was found on which the guest can travel without end in at least one direction, counted from the defect's lowest form (a form is a relaxed local minimum), at a fixed charge and spin. As for diffusion in equilibrium, the path needn't pass through that form, though a guest that starts there has to get out of it first. The guest may take a host atom's site while that atom stays beside it (within 3.3 Å for the lowest form, unless the path has a lower one, and about 4.7 Å on the way, or 0.3 Å more in the larger cell). It leaves out the energy to form the defect, and any trapping at others.", "method": "Plane-wave PAW DFT in our DFT code, on the host's r²SCAN lattice, with the supercell fixed and all atoms free. Forms were relaxed from many starts and joined by climbing-image elastic bands, in r²SCAN at 420 eV, in 80 sites with one mean-value k-point. The search then went on from its low forms and hops in 320 sites with one mean-value k-point. In all it took 270 relaxations and 195 bands in r²SCAN. r²SCAN's barrier is from single points on the deciding structures, at 520 eV with 2×2×2 k-points. HSE06's adds to each of those the change from r²SCAN to HSE06 in the 80-site cell, where both relaxed the forms and the bands. HSE06 had no search of its own. The barrier has no spin polarisation. Single points at 420 eV, with the searches' k-points, then tested the lowest form and the highest saddle against r²SCAN's triplet and, if that lay under 2.5 eV above, against a start with opposite spins. Warnings about magnetism can come from those. A charged cell has a uniform background, and no correction, which would nearly cancel in a barrier. There is no zero-point, thermal, spin–orbit or added dispersion term.", "known_errors": "Against measured barriers of interstitials, r²SCAN missed 13 in covalent semiconductors, mostly silicon, by 0.11 eV on average (at worst 0.75 too low); 5 of H, Li and He in TiO₂, SnO₂ and In₂O₃ by 0.42 eV on average (at worst 1.15 too low); and 10 loosely measured ones, most in nitrides, by 0.43 eV on average (at worst 1.15 too low). HSE06 did about as well. None was of a halogen or in HfO₂, ZrO₂ or Al₂O₃, and a measured barrier can include trapping or be along a harder direction. The search can miss a lower form or path. A second one, with other random starts and twice the effort, moved 3 of 97 barriers by over 0.1 eV. VASP, on the same structures, came within 0.02 eV of 18 r²SCAN barriers of closed-shell defects in hosts with a gap, on average, and 0.11 at worst.", "migration_barrier_eV": {"r2SCAN": 1.44, "HSE06": 1.66}, "r2SCAN_barrier_is_for_travel": "in all three dimensions", "directions": {"about": "These are r²SCAN's as relaxed, and those by extent count from form A. Directions and planes are in the conventional cell, and stand for their equivalents, which together may span more dimensions than one path does. All but the lowest had a lighter search, and so are upper bounds.", "r2SCAN_barriers_by_extent_of_travel_eV": {"in all three dimensions": 1.44}}, "path": {"about": "Structures and energies here are r²SCAN's as relaxed, before the final single points, and energies count from form A. A letter stands for all of a form's copies by symmetry, and a hop may be taken either way. Up to five of the lowest forms are listed, with those on the path. Other atoms than those named may lie well off their sites.", "forms": {"A": {"r2SCAN_energy_eV": 0.0, "is": "Au 0.8 Å from a site of In, with a displaced In atom 2.8 Å from it. Nearest to the guest are 4 O at 1.99 to 2.04 Å."}, "B": {"r2SCAN_energy_eV": 0.23, "is": "Au between the sites. Nearest to the guest are 4 O at 2.03 to 2.12 Å and 1 O at 2.47 Å."}, "C": {"r2SCAN_energy_eV": 0.24, "is": "Au between the sites. Nearest to the guest are 4 O at 2.00 to 2.08 Å."}, "D": {"r2SCAN_energy_eV": 0.28, "is": "Au between the sites. Nearest to the guest are 4 O at 1.95 to 2.06 Å."}, "E": {"r2SCAN_energy_eV": 0.39, "is": "Au 0.9 Å from a site of In, with a displaced In atom 2.7 Å from it. Nearest to the guest are 4 O at 1.99 to 2.08 Å."}, "F": {"r2SCAN_energy_eV": 0.52, "is": "Au between the sites, with a displaced In atom 2.6 Å from it. Nearest to the guest are 4 O at 1.97 to 2.07 Å."}, "G": {"r2SCAN_energy_eV": 0.83, "is": "Au between the sites. Nearest to the guest are 4 O at 2.04 to 2.05 Å and 2 O at 2.51 Å."}, "H": {"r2SCAN_energy_eV": 0.93, "is": "Au 0.8 Å from a site of In, with a displaced In atom 2.7 Å from it. Nearest to the guest are 4 O at 2.01 Å."}}, "hops": [{"hop": 1, "between": ["A", "H"], "largest_moves": "In by 1.6 Å", "r2SCAN_energies_along_it_eV": [0.0, 0.42, 1.12, 0.97, 0.93]}, {"hop": 2, "between": ["A", "E"], "largest_moves": "Au by 1.3 Å", "r2SCAN_energies_along_it_eV": [0.0, 0.47, 1.11, 0.62, 0.39]}, {"hop": 3, "between": ["F", "E"], "largest_moves": "In by 1.1 Å", "r2SCAN_energies_along_it_eV": [0.52, 0.7, 0.61, 0.52, 0.39]}, {"hop": 4, "between": ["G", "F"], "largest_moves": "Au by 1.6 Å and In by 1.4 Å", "r2SCAN_energies_along_it_eV": [0.83, 0.97, 1.25, 1.29, 1.44, 1.28, 0.76, 0.52], "is_the_highest": true}], "a_sequence_of_hops_that_repeats": [1, 1, 2, 3, 4, 4, 3, 2], "at_the_highest_saddle": "Nearest to the guest are 3 O at 1.99 to 2.05 Å."}, "other_spins_with_energies_over_this_lowest_form": [{"unpaired_electrons": 2, "lowest_form_eV": {"r2SCAN_in_the_smaller_cell": 0.45}, "top_of_its_path_eV": {"r2SCAN_in_the_smaller_cell": 2.17}}], "r2SCAN_as_relaxed_by_sites_in_the_supercell_eV": {"80": 1.37, "320": 1.44, "80, for the larger cell's form and saddle": 1.35}, "structures": {"about": "The cells are the host's r²SCAN ones. The atoms are those within 4.5 Å of the guest, in Å from it, as r²SCAN relaxed them. The saddle needn't lie beside the lowest form.", "space_group": "Ia-3 (206)", "conventional_cell_ang": [[10.157, 0.0, 0.0], [0.0, 10.157, 0.0], [0.0, 0.0, 10.157]], "supercell_ang": [[-10.157, 10.157, 10.157], [10.157, -10.157, 10.157], [10.157, 10.157, -10.157]], "lowest_form": ["Au 0.00 0.00 0.00", "O 1.28 0.09 1.52", "O 1.51 0.35 -1.27", "O -1.57 0.40 1.18", "O -1.32 -0.10 -1.55", "In -1.08 -2.33 -1.16", "O -1.17 -2.48 0.94", "In -0.05 1.46 2.59", "In 2.60 1.46 0.31", "In -0.03 1.42 -2.69", "O 0.92 2.72 1.05", "In -2.68 1.44 -0.43", "O -1.03 2.64 -1.20", "O 0.95 -2.58 -1.42", "In -2.28 -1.22 2.47", "In 2.18 -1.24 -2.66", "In 2.84 -1.19 2.45", "O -1.03 0.03 3.87", "O 0.91 0.00 -4.00", "O 4.04 0.02 1.05", "O 1.26 -2.27 3.36", "In -0.05 4.25 -0.08", "O -1.40 -2.26 -3.38", "In -3.13 -1.08 -2.77", "O -4.15 0.04 -1.23", "In -0.07 -3.73 2.43"], "highest_saddle": ["Au 0.00 0.00 0.00", "O -0.06 -1.41 -1.40", "O 0.61 1.12 1.59", "O 0.11 -1.48 1.42", "O -1.94 1.38 -0.75", "In 2.42 -0.13 0.86", "In -1.53 -0.16 -2.35", "O 2.61 1.22 -0.63", "In -1.07 2.64 0.81", "In -1.09 -2.79 0.03", "O -2.61 -1.32 -0.72", "O -2.13 1.08 2.00", "O 0.19 1.00 -2.99", "In -0.70 -0.03 3.10", "O 3.02 -1.57 -0.62", "O 0.15 3.43 -0.72", "In -3.52 0.22 0.46", "In 1.57 2.51 -2.10", "In 1.62 -2.67 -2.04", "O 3.06 -1.34 2.29", "O 0.60 -3.97 -0.65", "In 1.57 2.57 3.08", "In 3.81 -0.07 -2.11", "In 1.60 -2.71 3.05", "O 0.20 3.88 2.05", "O 2.54 -1.29 -3.43", "O -2.07 -3.60 1.66"]}, "warnings_in_any_run_including_those_set_aside": {"cutoff_below_recommended": "The cutoff of 420 eV is below the recommended 500 eV.", "changed_orbitals": "An atom's p, d or f electrons moved to other orbitals or atoms between two SCF runs.", "neb_electronic_states": "The barrier may be based on energies from two different electronic states.", "neb_end_point": "The last end point has a residual force of 0.492 eV/Å, so the barrier from this end point is underestimated.", "changed_spin": "The magnetic moment of an atom or the cell changed by 0.1 Bohr magnetons between two SCF runs.", "lost_moment": "An atom or the cell lost its initial magnetic moment.", "barrier_in_doubt": "The path is highest at an end point, so it has no barrier, to the accuracy of force_tolerance.", "no_starting_moments": "The calculation may have missed a lower-energy magnetic state."}, "run_times": ["a first look at one charge, with several r²SCAN relaxations side by side, in our DFT code (81 atoms): 477 s on 16 vCPUs (AMD EPYC).", "a stretch of the search, which is many r²SCAN relaxations and elastic bands, in our DFT code, 5 runs (81 atoms): 1,763 to 6,663 s each on 16 vCPUs (AMD EPYC).", "r²SCAN single point, in our DFT code, 6 runs (81 atoms): 14 to 22 s each on 16 vCPUs (AMD EPYC).", "a stretch of the search, which is many r²SCAN relaxations and elastic bands, in our DFT code, 6 runs (321 atoms): 1,347 to 7,627 s each on 32 vCPUs (AMD EPYC).", "r²SCAN single point, at the higher cutoff and on the finer mesh, in our DFT code, 2 runs (321 atoms): 717 to 725 s each on 16 vCPUs (AMD EPYC).", "relaxations in r²SCAN and then in HSE06, in our DFT code (81 atoms): 86 s on 16 vCPUs (AMD EPYC).", "elastic bands in r²SCAN and then in HSE06, with their ends' relaxations, in our DFT code (81 atoms): 567 s on 16 vCPUs (AMD EPYC).", "HSE06 single point, in our DFT code (81 atoms): 59 s on 16 vCPUs (AMD EPYC).", "r²SCAN single points that test a closed shell against spin-polarised states, in our DFT code (321 atoms): 841 s on 32 vCPUs (AMD EPYC).", "r²SCAN and HSE06 single points that test a closed shell against spin-polarised states, in our DFT code, 2 runs (81 atoms): 366 to 385 s each on 16 vCPUs (AMD EPYC)."]}